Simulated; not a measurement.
{"formula": "Zr3Ag2Ga4", "space_group": "C2/m", "property": "orbital make-up of the electronic states", "method": {"name": "r²SCAN, with Löwdin's projections of the states", "program": "our DFT code", "known_error": "In our tests on 61 crystals, our DFT code and VASP agreed within 0.05 eV on a centre and 1 point on a share nine times in ten, but another choice of orbitals often changes a share by 10 to 60% of itself, and typically moves a centre by 0.1 eV, or by 0.3 for an early metal's d and 0.7 for a metal's p."}, "notes": ["Our DFT code projects the states on free atoms' orbitals, made orthogonal by Löwdin's method, and our own script averages over energy, so counts and shares are approximate.", "A shell's centre is the mean energy of the middle 80% of its filled states, over all its element's atoms, and its marks are the means around their 10% and 90% points. Its count includes its share of the bonds, so a formally empty shell has one too.", "Energies are from the Fermi level, and states are counted down to −12 eV, or −17 for Zr 4d, Ga 4s and Ga 4p. A shell may have gaps between its marks, so its centre is a mean and needn't be a level. Weight in a distant band can pull a mark far out, and the centre too.", "Densities of states are of both spins, and are converged to about 5%, except beside narrow peaks and in dips. Those at the Fermi level are averaged over about 0.1 eV, so beside a steep edge they take in its tail.", "The rest of the states lies in shells that aren't named, such as most elements' outer s, or in no orbital, as between the atoms. Most metals' empty p shells aren't projected on, so their neighbours' counts and shares take in part of that weight."], "values": {"filled_shells": {"Zr 4d": {"electrons_per_atom": 3.1, "centre_eV": -1.96, "lower_mark_eV": -6.1, "upper_mark_eV": -0.3}, "Ag 4d": {"electrons_per_atom": 9.6, "centre_eV": -5.57, "lower_mark_eV": -6.4, "upper_mark_eV": -4.4}, "Ga 4s": {"electrons_per_atom": 1.1, "centre_eV": -7.07, "lower_mark_eV": -9.2, "upper_mark_eV": -3.0}, "Ga 4p": {"electrons_per_atom": 2.4, "centre_eV": -3.02, "lower_mark_eV": -6.9, "upper_mark_eV": -0.8}}, "states_at_the_fermi_level_per_eV_per_atom": 0.43, "mean_states_per_eV_per_atom_in_ranges_from_the_fermi_level": {"−1.5 to 0 eV": 0.6, "−0.3 to 0 eV": 0.46, "0 to 0.3 eV": 0.38, "0 to 1.5 eV": 0.45}, "shares_at_the_fermi_level_percent": {"Zr 4d": 70, "Ga 4p": 20, "Ag 4d": 4, "Ga 4s": 1, "the rest": 4}, "states_at_the_fermi_level_per_eV_per_atom_of_its_element": {"Zr 4d": 0.9, "Ag 4d": 0.085, "Ga 4s": 0.008, "Ga 4p": 0.19}}, "structure": {"cell": {"a": 10.018, "b": 4.389, "c": 8.266, "beta": 116.51}, "sites": [["Zr", "2a", 0, 0, 0], ["Zr", "4i", 0.3407, 0, 0.3252], ["Ag", "4i", 0.3719, 0, 0.7068], ["Ga", "4i", 0.062, 0, 0.3958], ["Ga", "4i", 0.2811, 0, 0.9481]], "relaxed_in": "r²SCAN", "starting_structure": "a calculated one from the Alexandria database"}, "ground_state": {"method": "r²SCAN", "program": "our DFT code", "energy_above_hull_meV_per_atom": 104, "magnetic_order": "none"}, "notes_on_the_results": {"notes": ["Within 1.5 eV of the Fermi level the density of states, per eV and atom and averaged over about 0.1 eV, is highest (0.92) at +1.45 eV. Within 1.5 eV of the Fermi level it is lowest (0.21) at +0.70 eV."]}, "run_times": {"this_property": ["Our DFT code, r²SCAN single point with density of states (9 atoms, 9×9×9 k-mesh, 17×17×17 k-mesh for the density of states): 63 s on 16 vCPUs (AMD EPYC)."]}}